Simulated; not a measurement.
{"formula": "Mo3SeCl7", "space_group": "Cm", "property": "relaxed structure and formation energy", "method": {"name": "r²SCAN+U+rVV10 (U = 2.7 eV on Mo)", "program": "dft", "known_error": "On oxides and halides with a U in our tests, it missed measured formation enthalpies by 0.03 eV per atom and volumes by 2% on average. Its competing phases and elements may have used any of our builds. Put on one zero, their energies agreed within 0.13 meV per atom in nine of ten, but about one magnetic run in fifty ended in another state."}, "notes": ["DFT took every step of the relaxation. No distortion of lower symmetry was looked for, except any that an order of spins or orbitals brings, so the crystal may be unstable against one.", "The hull is built from a list of measured and predicted phases of these elements, in the same method. Most of those were relaxed by a learned potential and then loosely by DFT, which in a few left the potential's cell as it was.", "The energies of the metals with a U, and of O₂, F₂ and Cl₂, each have a shift that is fitted to measured formation enthalpies.", "A label such as Mo1 counts that element's sites, in the structure's order.", "The formation energy is relative to Mo's fitted energy, trigonal Se and Cl₂'s fitted energy.", "Its gap is called direct or indirect in the zone of the magnetic cell, which is twice as large as the crystal's primitive cell and folds its bands.", "r²SCAN+U+rVV10 can choose the wrong magnetic order, or give one to a crystal that really has none."], "caution": "Some of these results are doubtful; see the notes after them.", "structure": {"cell": {"a": 12.433, "b": 6.778, "c": 8.576, "beta": 135.34}, "sites": [["Mo", "2a", 0, 0, 0], ["Mo", "4b", 0.2442, 0.2096, 0.0066], ["Se", "2a", 0.0166, 0, 0.717], ["Cl", "2a", 0.4607, 0, 0.272], ["Cl", "2a", 0.5686, 0, 0.794], ["Cl", "2a", 0.9403, 0, 0.2313], ["Cl", "4b", 0.203, 0.2445, 0.2473], ["Cl", "4b", 0.3001, 0.2425, 0.7821]], "relaxed_in": "r²SCAN+U+rVV10 (U = 2.7 eV on Mo)", "before_relaxation": {"source": "a calculated one from the Alexandria database", "space_group": "Cm", "cell": {"a": 11.767, "b": 6.647, "c": 9.051, "beta": 129.01}, "sites": [["Mo", "2a", 0, 0, 0], ["Mo", "4b", 0.2139, 0.1982, 0.0056], ["Se", "2a", 0.01, 0, 0.7333], ["Cl", "2a", 0.4277, 0, 0.2415], ["Cl", "2a", 0.5548, 0, 0.8248], ["Cl", "2a", 0.9003, 0, 0.1882], ["Cl", "4b", 0.1774, 0.2381, 0.2349], ["Cl", "4b", 0.3004, 0.2464, 0.8169]]}}, "values": {"formation_energy_eV_per_atom": -1.022, "energy_above_hull_meV_per_atom": 165, "band_gap_eV": 2.55, "gap_is_direct": false, "least_direct_gap_eV": 2.61, "density_g_per_cm3": 4.02, "volume_Å3_per_atom": 23.09, "magnetic_order": "antiferromagnetic", "kind_of_order_is_decided_in_this_method": true, "net_moment_μB_per_formula_unit": 0.0, "dimensions_of_bonding": 2, "is_polar": true, "nearest_neighbours_Å": {"Mo–Cl": 2.39, "Mo–Se": 2.49}, "neighbours": {"Mo1": "5 Cl (2 at 2.45, 2 at 2.47 and 1 at 2.56 Å), 1 Se at 2.58 Å and 2 Mo at 3.32 Å [MoCl₅Se octahedron, angles 84 to 95°]", "Mo2": "5 Cl at 2.39 to 2.62 Å, 1 Se at 2.49 Å and 2 Mo at 2.84 and 3.32 Å [MoCl₅Se octahedron, angles 80 to 109°]", "Se": "3 Mo (2 at 2.49 and 1 at 2.58 Å)", "Cl1 and Cl4": "2 Mo at 2.39 to 2.47 Å (73 to 85° apart)", "Cl2 and Cl5": "2 Mo at 2.47 to 2.51 Å (99 to 103° apart)", "Cl3": "3 Mo (1 at 2.56 and 2 at 2.62 Å)"}, "lowest_mixture_of_other_formulas": [{"formula": "MoCl3", "space_group": "C2/m", "share_of_atoms": 0.849, "formation_energy_eV_per_atom": -1.308, "structure_is_from": "the Materials Project"}, {"formula": "Mo2Se3", "space_group": "P-1", "share_of_atoms": 0.151, "formation_energy_eV_per_atom": -0.509, "structure_is_by_analogy": true}], "energy_above_that_mixture_meV_per_atom": 165, "lower_form_from_a_second_start": {"space_group": "Cm", "cell": {"a": 12.555, "b": 7.263, "c": 8.651, "beta": 137.25}, "sites": [["Mo", "2a", 0, 0, 0], ["Mo", "4b", 0.252, 0.2428, 0.0043], ["Se", "2a", 0.0336, 0, 0.7398], ["Cl", "2a", 0.454, 0, 0.2452], ["Cl", "2a", 0.5626, 0, 0.7795], ["Cl", "2a", 0.9634, 0, 0.2584], ["Cl", "4b", 0.2068, 0.2385, 0.2397], ["Cl", "4b", 0.2969, 0.2562, 0.7692]]}}, "notes_on_the_results": {"notes": ["The crystal's relaxation moved far from the starting structure.", "Through its 1 Se and 5 Cl, each Mo shares edges with 4 Mo.", "The strongest bonds, judged by their lengths, form layers, and the shortest contact between those is Se–Cl at 3.48 Å.", "Started from a learned potential's guess instead, DFT relaxes the crystal into another form, with space group Cm and 24.34 Å³ per atom, which is 151 meV per atom lower. That form is antiferromagnetic, with moments of up to 2.16 μB within atomic spheres.", "Neighbours in that form: Mo1 and Mo2 have 5 Cl at 2.47 to 2.61 Å and 1 Se at 2.58 Å [MoCl₅Se octahedron, angles 85 to 92°]. Se has 3 Mo at 2.58 Å. Cl1, Cl2, Cl4 and Cl5 have 2 Mo at 2.47 to 2.48 Å (91 to 98° apart). Cl3 has 3 Mo (1 at 2.59 and 2 at 2.61 Å). The shortest Mo–Mo distance is 3.53 Å.", "In that form the strongest bonds, judged by their lengths, form layers, and the shortest contact between those is Se–Cl at 3.57 Å.", "The other values and the later notes are of the crystal, and not of that form.", "Another structure of this formula, one from Alexandria in space group Cm too but with its atoms arranged differently, lies 151 meV per atom below the crystal. That structure has a formation energy of −1.173 eV per atom and 24.6 Å³ per atom, and is listed with 11 atoms in its primitive cell. On its own mesh of k-points, that structure's gap is 3.1 eV in r²SCAN+U+rVV10 (a full calculation may find another magnetic order, and a gap that differs by about 1 eV).", "Occupations of the d shells' natural orbitals, out of 1 for each spin, with U = 2.7 eV on Mo: Mo1, majority 0.99, 0.98, 0.96, 0.39, 0.36 and minority 0.33, 0.29, 0.13, 0.11 × 2; Mo2, majority 0.98, 0.65, 0.36, 0.30, 0.16 and minority 0.95, 0.63, 0.33, 0.31, 0.14.", "The electrons with a U may settle in several states, and this is the lowest that a search found in this cell.", "The gap in r²SCAN+U+rVV10 may be too narrow, but a U on Mo or W can also open a gap in a crystal that is really a metal."]}, "run_times": {"relaxation_and_ground_state": ["The learned potential PET-MAD, first guess at the structure, which DFT may not use (11 atoms): 12 s on 4 vCPUs (Intel Xeon).", "r²SCAN+U+rVV10 single point, 19 runs: from 9 s (11 atoms, 3×3×3 k-mesh, light settings) to 52 s (11 atoms, 45 k-points, spin-polarised) on 4 vCPUs (Intel Xeon), summing to 8.6 min.", "r²SCAN+U+rVV10 single point, 33 runs (spin-polarised, light settings): from 10 s (22 atoms, 18 k-points) to 41 s (44 atoms, 9 k-points) on 16 vCPUs, summing to 9.6 min.", "r²SCAN+U+rVV10 search for the lowest filling of the orbitals, 3 runs (spin-polarised, light settings): from 82 s (22 atoms, 8 k-points) to 6.2 min (11 atoms, 16 k-points) on 4 vCPUs (Intel Xeon), summing to 9.8 min.", "r²SCAN+U+rVV10 relaxation, 23 runs (spin-polarised): from 14 s (11 atoms, 3×3×3 k-mesh, 2 steps) to 3.2 min (22 atoms, 80 k-points, 8 steps) on 16 vCPUs, summing to 19 min.", "r²SCAN+U+rVV10 single point with band energies, 2 runs (22 atoms, 80 k-points, spin-polarised): 97 s (bands at 51 k-points) and 2.0 min (bands at 73 k-points) on 16 vCPUs (Intel Xeon).", "Together these used 9.9 vCPU-hours."]}}